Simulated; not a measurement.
{"formula": "La4IrCu3", "space_group": "Pmm2", "property": "plasma frequency and Fermi velocity", "method": {"name": "r²SCAN", "program": "The DFT code and BoltzTraP2 26.3.1", "known_error": "In our tests on 28 metals, its plasma frequencies missed the measured ones by 13% in the median and were mostly too high, most of all in the magnets Fe and FeSn, at 1.7 and 2.6 times the measured."}, "notes": ["BoltzTraP2 interpolated the bands from 456 irreducible k-points. The sums over the Fermi surface are at 300 K, without spin–orbit coupling. The plasma frequency is Drude's, unscreened. All electrons are taken to have one mean free path λ, which isn't calculated. Correlations that make electrons heavier are left out.", "These are the figures of the magnetic order that is given, and can change much with that order."], "caution": "The crystal's structure or ground state is in some doubt; see the notes after the results.", "values": {"plasma_frequency_eV": 3.34, "rms_fermi_velocity_1e5_m_per_s": 3.63, "resistivity_times_mean_free_path_1e-16_ohm_m2": 17.2, "lowest_plasma_frequency_eV": 2.55, "highest_plasma_frequency_eV": 3.88, "resistivity_times_mean_free_path_along_best_axis_1e-16_ohm_m2": 13.0, "resistivity_times_mean_free_path_along_worst_axis_1e-16_ohm_m2": 26.5, "spin_polarisation_of_current_percent": -10}, "structure": {"cell": {"a": 4.043, "b": 4.555, "c": 10.79}, "sites": [["La", "1a", 0, 0, 0], ["La", "1b", 0, 0.5, 0.2885], ["La", "1c", 0.5, 0, 0.5227], ["La", "1d", 0.5, 0.5, 0.7882], ["Ir", "1a", 0, 0, 0.7311], ["Cu", "1b", 0, 0.5, 0.5825], ["Cu", "1c", 0.5, 0, 0.2084], ["Cu", "1d", 0.5, 0.5, 0.084]], "relaxed_in": "r²SCAN", "starting_structure": "a calculated one from the Alexandria database"}, "ground_state": {"method": "r²SCAN", "program": "dft", "energy_above_hull_meV_per_atom": 42, "magnetic_order": "ferromagnetic", "kind_of_order_is_decided_in_this_method": false}, "notes_on_the_results": {"notes": ["The plasma frequency is 3.88 eV along b, 3.46 along a and 2.55 along c, with a root mean square of 3.34.", "The resistivity times λ is 13.0 × 10⁻¹⁶ Ω m² along b, 16.6 along a and 26.5 along c, with a harmonic mean of 17.2.", "The mean plasma frequency is 2.24 eV for the majority spin and 2.48 eV for the minority spin, which add in squares. In these sums the two spins have 0.37 and 0.44 states per eV and atom, with root-mean-square velocities of 3.59 and 3.66 × 10⁵ m/s. With one relaxation time, the current's spin polarisation is 10%, in favour of the minority spin.", "The remaining notes are on the crystal's structure and ground state.", "The magnetic order is undecided, since the lowest states are too close to rank with confidence. DFT often gives a metal weak moments that the real one lacks, so this one's may not be real."]}, "run_times": {"this_property": ["r²SCAN single point with band energies, 5 runs (8 atoms, 432 k-points, spin-polarised): from 49 s (bands at 195 k-points) to 97 s (bands at 320 k-points) on 16 vCPUs (AMD EPYC), summing to 6.0 min.", "BoltzTraP2, band interpolation and Boltzmann transport, 3 runs (8 atoms): from 5 s (13 bands, 72 irreducible k-points) to 7 s (15 bands, 456 irreducible k-points) on 4 vCPUs (AMD EPYC), summing to 17 s.", "Together these used 97 vCPU-minutes."]}}